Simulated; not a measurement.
{"formula": "Ba2CoWO6", "space_group": "Fm-3m", "property": "magnetic ordering temperature, exchange couplings and magnons", "method": {"name": "r²SCAN+U (U = 2.3 eV on Co and 3 eV on W) fit to collinear orders' energies, with a classical Monte Carlo", "program": "The DFT code and UppASD 6.0.2", "known_error": "On oxides and fluorides with a U it was mostly too low, and came within a quarter of the measured ordering temperature for 7 of 9 in our first test but only 1 of 11 in a second, where it gave 0.1 to 2 times the measured one, and it was far too high for a ferromagnetic iodide."}, "notes": ["The couplings are from the energies of collinear orders, with the relaxed crystal held. 10 runs were made, in cells of up to 40 atoms. The k-meshes have 16 to 36 points.", "The Curie–Weiss temperature is much rougher than an ordering temperature, and can have the wrong sign where couplings compete.", "A coupling's neighbours are the number of such pairs that an atom of its first site has, on average.", "With the same couplings, quantum spins S would have mean-field and Curie–Weiss temperatures (S + 1)/S times as large as these classical ones.", "With a U the couplings and magnons may still be too strong. Classical spins order too low, which can hide that in the temperature.", "The values leave out spin–orbit coupling.", "The remaining notes are on the crystal's structure and ground state.", "In our tests on oxides, the gap in r²SCAN with a U missed measured ones by 0.5 eV on average, and was about as often too wide as too narrow.", "r²SCAN+U can choose the wrong magnetic order, or give one to a crystal that really has none."], "caution": "Some of these results are doubtful; see the notes after them.", "values": {"neel_temperature_K": 21, "mean_field_temperature_K": 28, "curie_weiss_temperature_K": -28, "model_keeps_the_order": true, "magnon_bandwidth_meV": 4.9, "mean_spins_with_what_they_induce_μB": {"Co": 3.0}, "chief_couplings": [{"pair": "Co–Co", "distance_Å": 8.13, "neighbours": 6, "spins": "opposed", "J_meV": -1.23}]}, "measured": ["The measured magnetic order is antiferromagnetic, in a pattern of the second kind (type II), at 4.2 K, by neutron diffraction, on a polycrystal (Cox et al., Journal of Applied Physics, 1967).", "The measured Néel temperature is 14 K, from the magnetic susceptibility, on a single crystal (Hanna et al., arXiv:2408.08680, 2024).", "A real order can be non-collinear, or repeat over a longer distance than any of the few arrangements that are calculated.", "Measured: Néel temperature 17 K (B-site ordered perovskite)."], "structure": {"cell": {"a": 8.125}, "sites": [["Ba", "8c", 0.25, 0.25, 0.25], ["Co", "4a", 0, 0, 0], ["W", "4b", 0.5, 0.5, 0.5], ["O", "24e", 0.2627, 0, 0]], "relaxed_in": "r²SCAN+U (U = 2.3 eV on Co and 3 eV on W)", "starting_structure": "a measured one from the Crystallography Open Database"}, "ground_state": {"method": "r²SCAN+U", "program": "dft", "energy_above_hull_meV_per_atom": 0, "magnetic_order": "antiferromagnetic"}, "notes_on_the_results": {"notes": ["They are fitted to E = −Σ J e·e over pairs of unit vectors, so a positive J favours parallel spins. There are 2 couplings, out to 8.1 Å, which take in those of longer bonds. Of the couplings, 1 is too small to tell from none, and taken as none. The fit misses the energies by 0.04 meV per spin, where those energies span 7.4 meV per spin.", "All of one atom's couplings add up to: Co +7.36 meV. In such a sum each counts as positive where it favours this order. In the model, parallel spins lie 7.4 meV per spin above this order, with the structure held.", "In the model this order is stable against every small turn, so no spiral, canting or other order lies lower.", "The order's stiffness depends on distant couplings, which stand in for all longer ones, so the Monte Carlo's figure is rough.", "The magnons are from linear spin-wave theory without anisotropy, and long waves travel at 3.5 km/s. But the long waves depend too much on distant couplings for that to be given as a value."]}, "run_times": {"this_property": ["r²SCAN+U single point, 8 runs (spin-polarised): from 47 s (20 atoms, 36 k-points) to 3.0 min (40 atoms, 16 k-points) on 4 vCPUs, summing to 12 min.", "r²SCAN+U single point, 2 runs (40 atoms, 16 k-points, spin-polarised): 32 to 33 s each on 16 vCPUs (AMD EPYC).", "UppASD, classical Heisenberg Monte Carlo temperature scan with the model's ground state and spin waves (2 spins and 6 couplings per cell, supercells of some thousands of spins): 14 s on 16 vCPUs (Intel Xeon).", "Together these used 70 vCPU-minutes."]}}